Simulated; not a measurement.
{"formula": "Ag2Mn2Fe(PO4)3", "space_group": "C2", "property": "refractive index and optical absorption", "method": {"name": "r²SCAN+U by independent particles, moved to HSE06's gap, without excitons, local fields, phonons or spin–orbit coupling", "program": "dft", "known_error": "We have no test on magnets, and in our tests on 54 other crystals with direct gaps over 1.2 eV, it missed the refractive index measured below the gap by 3% on average."}, "notes": ["In a magnet one shift for all transitions is crude, and those within an ion's own shell, which colour many such crystals, are missing.", "The onsets share the error of HSE06's gap. In our tests on 44 magnetic insulators of 3d metals, HSE06 missed the measured gap, mostly an edge of absorption, by 0.7 eV on average, and was usually too wide.", "Coordinates of k are in the reciprocal axes of the conventional cell.", "The remaining notes are on the crystal's structure and ground state.", "In our tests on oxides, the gap in r²SCAN with a U missed measured ones by 0.5 eV on average, and was about as often too wide as too narrow.", "r²SCAN+U can choose the wrong magnetic order, or give one to a crystal that really has none."], "structure": {"cell": {"a": 12.152, "b": 12.735, "c": 6.523, "beta": 114.39}, "sites": [["Ag", "2a", 0, 0, 0], ["Ag", "2b", 0, 0.0187, 0.5], ["Ag", "4c", -0.0011, 0.5054, 0.7532], ["Mn", "2a", 0, 0.2718, 0], ["Mn", "2b", 0, 0.7355, 0.5], ["Mn", "4c", 0.2196, 0.1583, 0.888], ["Fe", "4c", 0.2226, 0.846, 0.3822], ["P", "2a", 0, 0.7224, 0], ["P", "2b", 0, 0.2928, 0.5], ["P", "4c", 0.2348, 0.8924, 0.8736], ["P", "4c", 0.237, 0.1133, 0.3803], ["O", "4c", 0.0395, 0.225, 0.713], ["O", "4c", 0.0494, 0.7937, 0.215], ["O", "4c", 0.0957, 0.6512, 0.9798], ["O", "4c", 0.1028, 0.3668, 0.5055], ["O", "4c", 0.1303, 0.6082, 0.581], ["O", "4c", 0.1313, 0.4021, 0.078], ["O", "4c", 0.1555, 0.1597, 0.1476], ["O", "4c", 0.1699, 0.832, 0.646], ["O", "4c", 0.1686, -0.0016, 0.8463], ["O", "4c", 0.187, 0.0005, 0.3851], ["O", "4c", 0.222, 0.8316, 0.0673], ["O", "4c", 0.2256, 0.1835, 0.5641]], "relaxed_in": "r²SCAN+U (U = 1.7 eV on Mn and 2.5 eV on Fe)", "starting_structure": "a calculated one from the Materials Project"}, "values": {"refractive_index_at_long_wavelengths": 1.91, "electronic_permittivity": 3.66, "refractive_index_at_589_nm": 2.03, "refractive_index_at_589_nm_by_polarisation": {"along b": 1.94, "at 3° from c": 2.0, "nearly perpendicular to the bc plane": 2.15}, "birefringence_at_long_wavelengths": 0.056, "birefringence_at_589_nm": 0.207, "abbe_number": null, "onset_of_direct_absorption_at_1_per_μm_eV": 1.94, "onset_above_band_gap_eV": 0.07, "onset_of_direct_absorption_at_10_per_μm_eV": 5.12, "direct_absorption_at_589_nm_per_μm": 5.2, "efficiency_of_an_ideal_solar_cell_0.5_μm_thick_by_direct_absorption_percent": 23.3}, "ground_state": {"method": "r²SCAN+U", "program": "dft", "energy_above_hull_meV_per_atom": 0, "magnetic_order": "ferrimagnetic"}, "notes_on_the_results": {"notes": ["Every transition is moved up by 0.91 eV, which makes the least direct gap 1.89 eV, as in HSE06. That is also its band gap, to within 0.02 eV.", "The transition across r²SCAN+U's least direct gap, at a point near k = (0.65, 0, −0.51), is forbidden or nearly so: its Kane energy 2|p|²/m is under 0.01 eV. No transition at that point up to 3.0 eV higher has a mean Kane energy of 1 eV.", "The polarisations' onsets lie close together: their spread, from where one reaches 1 per μm to where all do, is 0.05 eV.", "Up to 9 eV, the mean ε₂, smoothed by 0.1 eV, has peaks of 1.1 at 2.2 eV and 0.71 at 3.3 eV.", "Light of 589 nm lies above the direct gap, so the index there is the real part of a complex one, which we haven't tested and which can change fast with the wavelength. The mean index doesn't rise from 656 nm to 486, where it is 2.13 and 1.81, so it has no Abbe number.", "Sunlight (AM1.5G) offers 17.7 mA/cm² above the band gap of 1.87 eV, of which a film 500 nm thick on a mirror, with no reflection at its front, absorbs 16.2. With only the radiative loss of a perfect absorber with that gap, a film's efficiency would be 23.3%."]}, "run_times": {"this_property": ["HSE06 single point with band energies (40 atoms, 18 k-points, bands at 6 k-points, spin-polarised): 2.1 min on 32 vCPUs (Intel Xeon).", "r²SCAN+U single point with independent-particle optics (40 atoms, 90 k-points, 312 bands, k·p interpolation between the k-points, spin-polarised): 3.3 min on 16 vCPUs (AMD EPYC).", "r²SCAN+U single point with independent-particle optics (40 atoms, 90 k-points, 1 k-point for the optics, 80 empty bands, spin-polarised): 2.1 min on 16 vCPUs (AMD EPYC).", "Together these used 2.6 vCPU-hours."]}}